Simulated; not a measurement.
{"formula": "TiNb(PO4)3", "space_group": "R3c", "property": "refractive index and optical absorption", "method": {"name": "r²SCAN by independent particles, moved to HSE06's gap, without excitons, local fields, phonons or spin–orbit coupling", "program": "dft", "known_error": "In our tests on 54 crystals with direct gaps over 1.2 eV, it missed the refractive index measured below the gap by 3% on average, while Abbe numbers were about a quarter too high, and absorption near the edge was often only half the measured."}, "notes": ["The onsets share the error of HSE06's gap. In our tests on 35 oxides of early transition metals to which it gave over 4 eV, HSE06's gap was always wider than the measured one, mostly an edge of absorption, by 1.0 eV on average.", "The remaining notes are on the crystal's structure and ground state.", "In a wide-gap oxide of Ti, V, Nb, Ta, Mo or W, the gap in r²SCAN is typically 0 to 15% below the measured edge of absorption, by our tests."], "structure": {"cell": {"a": 8.625, "c": 22.028}, "sites": [["Ti", "6a", 0, 0, 0.0001], ["Nb", "6a", 0, 0, 0.2186], ["P", "18b", 0.0078, 0.2852, 0.1079], ["O", "18b", 0.0283, 0.2015, 0.7666], ["O", "18b", 0.0336, 0.1981, 0.0522], ["O", "18b", 0.1647, 0.4705, 0.8313], ["O", "18b", 0.1697, 0.4694, 0.1175]], "relaxed_in": "r²SCAN", "starting_structure": "a calculated one from the Materials Project"}, "values": {"refractive_index_at_long_wavelengths": 1.81, "electronic_permittivity": 3.28, "refractive_index_at_589_nm": 1.86, "refractive_index_at_589_nm_by_polarisation": {"across c": 1.87, "along c": 1.84}, "birefringence_at_long_wavelengths": 0.019, "birefringence_at_589_nm": 0.022, "abbe_number": 23, "onset_of_direct_absorption_at_1_per_μm_eV": 4.63, "onset_above_band_gap_eV": 0.09, "onset_of_direct_absorption_at_10_per_μm_eV": 4.82, "direct_absorption_at_589_nm_per_μm": 0, "efficiency_of_an_ideal_solar_cell_0.5_μm_thick_by_direct_absorption_percent": 0.0}, "ground_state": {"method": "r²SCAN", "program": "dft", "energy_above_hull_meV_per_atom": 0, "magnetic_order": "none"}, "notes_on_the_results": {"notes": ["Every transition is moved up by 1.19 eV, which makes the least direct gap 4.59 eV, as in HSE06. The band gap in HSE06 is 4.55 eV, and without phonons nothing is absorbed between the two.", "The transition across r²SCAN's least direct gap, at Γ, is forbidden or nearly so: its Kane energy 2|p|²/m is under 0.01 eV. The first transition at that point whose mean Kane energy is 1 eV or more lies 0.43 eV higher.", "The polarisations' onsets lie close together: their spread, from where one reaches 1 per μm to where all do, is 0.01 eV.", "Up to 12 eV, the mean ε₂, smoothed, has peaks of 5.5 at 5.5 eV and 1.9 at 10.5 eV."]}, "run_times": {"this_property": ["HSE06 single point with band energies (34 atoms, 16 k-points, bands at 4 k-points): 80 s on 16 vCPUs (AMD EPYC).", "r²SCAN single point with independent-particle optics, 2 runs (34 atoms, 50 k-points): 56 s (1 k-point for the optics, 73 empty bands) and 16 min (122 empty bands) on 4 vCPUs (AMD EPYC).", "Together these used 89 vCPU-minutes."]}}